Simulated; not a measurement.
{"formula": "Rb2EuGaSi4O12", "space_group": "C2/c", "property": "effective masses", "method": {"name": "r²SCAN without spin–orbit coupling or phonons, as the bare bands' conductivity masses, averaged over each edge's carriers at 300 K", "program": "The DFT code and BoltzTraP2 26.3.1"}, "notes": ["A carrier's mass is the harmonic mean over directions.", "The distance to the next band is the least at one k-point, among the states within 0.1 eV of the edge.", "A density-of-states mass is that of one band with both spins which would hold as many carriers.", "Spin–orbit coupling on its heavy atoms can change the masses markedly.", "The moments are held in their order, which a real crystal may have lost at 300 K. Another order, even of nearly the same energy, can halve or double a heavy mass.", "Values are capped at 50 mₑ. A heavier mass is only rough, and the interpolation's noise can make it far too light.", "Coordinates of k are in the reciprocal axes of the conventional cell.", "The remaining notes are on the crystal's structure and ground state.", "r²SCAN puts Eu's filled 4f levels too high, which narrows the gap of a compound of divalent Eu or closes it, and its volume can be 5% too small. It also binds trivalent Eu too weakly, by about 0.6 eV for each Eu atom beyond its usual error, in our test against measurement.", "Beside the open 4f shell of trivalent Ce, Eu or Yb, the gap in r²SCAN usually opens at the 4f levels, and was 4 to 8 times too narrow in our tests on five oxides.", "r²SCAN can choose the wrong magnetic order, or give one to a crystal that really has none."], "caution": "Some of these results are doubtful; see the notes after them.", "structure": {"cell": {"a": 27.12, "b": 7.354, "c": 14.936, "beta": 123.51}, "sites": [["Rb", "8f", 0.0348, 0.237, 0.4544], ["Rb", "8f", 0.1917, 0.0039, 0.9647], ["Eu", "8f", 0.231, 0.2179, 0.7501], ["Ga", "8f", 0.0694, 0.1991, 0.7258], ["Si", "8f", 0.0625, 0.2694, 0.9229], ["Si", "8f", 0.1194, 0.1404, 0.1617], ["Si", "8f", 0.1618, 0.4753, 0.2961], ["Si", "8f", 0.167, 0.4713, 0.5082], ["O", "8f", 0.005, 0.3237, 0.6201], ["O", "8f", 0.0675, 0.1381, 0.8417], ["O", "8f", 0.0727, 0.0101, 0.1655], ["O", "8f", 0.0927, 0.1536, 0.0334], ["O", "8f", 0.0974, 0.4598, 0.9427], ["O", "8f", 0.1124, 0.3426, 0.201], ["O", "8f", 0.1395, 0.3143, 0.7717], ["O", "8f", 0.1717, 0.2946, 0.5755], ["O", "8f", 0.1754, 0.4035, 0.4113], ["O", "8f", 0.1871, 0.0767, 0.2287], ["O", "8f", 0.212, 0.3653, 0.0741], ["O", "8f", 0.2221, 0.4789, 0.3]], "relaxed_in": "r²SCAN", "starting_structure": "a measured one from the Crystallography Open Database"}, "values": {"electron_mass_mₑ": "over 50", "electron_masses_by_direction_mₑ": {"along c": "over 50", "along b": "over 50", "normal to the bc plane": "over 50"}, "electron_density_of_states_mass_mₑ": 22, "effective_density_of_conduction_states_at_300_K_per_cm3": 2.6e+21, "conduction_bottom_at": "zone-boundary point k = (0.5, 0.5, −0.5)", "distance_to_the_next_conduction_band_of_its_spin_eV": 0.0, "distance_to_the_conduction_bottom_of_the_other_spin_eV": 3.63, "hole_mass_mₑ": "over 50", "hole_masses_by_direction_mₑ": {"along b": "over 50", "along c": "over 50", "normal to the bc plane": "over 50"}, "hole_density_of_states_mass_mₑ": 17, "effective_density_of_valence_states_at_300_K_per_cm3": 1.7e+21, "valence_top_at": "Γ", "distance_to_the_next_valence_band_of_its_spin_eV": 0.0, "distance_to_the_valence_top_of_the_other_spin_eV": 0.7}, "ground_state": {"method": "r²SCAN", "program": "dft", "energy_above_hull_meV_per_atom": 0, "magnetic_order": "ferromagnetic", "kind_of_order_is_decided_in_this_method": false}, "notes_on_the_results": {"notes": ["The conduction band comes within 0.02 eV of its bottom at Γ too.", "Electrons, whose edge lies at the zone-boundary point k = (0.5, 0.5, −0.5): 1600 mₑ along c, 3300 along b and 28000 normal to the bc plane, with a harmonic mean of 3100. Their band comes within 0.02 eV of that edge at Γ, where the gap counts as direct. Their density-of-states mass, that of one band with both spins which would hold as many carriers as all their valleys do, is 22.0 mₑ. Two bands of one spin meet at the edge, to within 5 meV. The other spin's edge lies about 3.63 eV higher.", "Holes, whose edge lies at Γ: 81 mₑ along b, 160 along c and over 5600 normal to the bc plane, with a harmonic mean of 160. Their density-of-states mass, that of one band with both spins which would hold as many carriers as all their valleys do, is 16.6 mₑ. At the edge's own wavevector, the next band of its spin lies 0.02 eV lower. Among the states within 0.1 eV of the edge, that vertical distance falls to zero. The other spin's edge lies about 0.70 eV lower.", "The gap of these bands, 0.75 eV, is well under HSE06's, 3.65, so their edges may be other states than the real ones, or have other shapes.", "The remaining notes are on the crystal's structure and ground state.", "Its Eu has a moment of about 6 μB, which marks it as trivalent, or nearly so. The real trivalent ion has no moment in its ground state, since its orbital moment, which is left out here, cancels its spin. r²SCAN also puts its one empty majority-spin 4f level at or just above the Fermi level, which closes any real gap or makes it far too narrow.", "The magnetic order is undecided, since the lowest states are too close to rank with confidence."], "on_the_method": {"known_error": "We have no test on magnets or on bands as narrow as its electrons' and holes', whose masses depend strongly on the functional, and whose real carriers often hop as small polarons."}}, "run_times": {"this_property": ["r²SCAN single point with band energies, 7 runs (80 atoms, 40 k-points, spin-polarised): from 87 s (bands at 18 k-points) to 18 min (bands at 160 k-points) on 16 vCPUs, summing to 55 min.", "BoltzTraP2, band interpolation and Boltzmann transport (80 atoms, 20 bands, 18 irreducible k-points): 3 s on 4 vCPUs (AMD EPYC).", "Together these used 15 vCPU-hours."]}}